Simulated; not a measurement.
{"formula": "AgHg6F12", "space_group": "R-3", "property": "relaxed structure and formation energy", "method": {"name": "r²SCAN", "program": "our DFT code", "known_error": "On oxides and halides in our tests, it missed measured formation enthalpies by 0.07 eV per atom and volumes by 1% on average. Its competing phases and elements may have used any of our builds. Put on one zero, their energies agreed within 0.13 meV per atom in nine of ten, but about one magnetic run in fifty ended in another state."}, "notes": ["A learned potential took the relaxation's first steps, and DFT finished it. No distortion of lower symmetry was looked for, except any that an order of spins or orbitals brings, so the crystal may be unstable against one.", "The values with spin–orbit coupling rest on a further run, with no atom moved. All the others leave it out. In our tests on six compounds, our DFT code and VASP differed by 0.01 eV per atom on average in the coupling's effect on the formation energy.", "The hull is built from a list of measured and predicted phases of these elements, in the same method. Most of those were relaxed by a learned potential and then loosely by DFT, which in a few left the potential's cell as it was.", "In our tests the cohesive energies of 22 transition metals missed by 0.4 eV per atom on average, and a compound carries its elements' errors in proportion.", "The states at the Fermi level are averaged over about 0.1 eV.", "A label such as F1 counts that element's sites, in the structure's order.", "The formation energy is relative to fcc Ag, solid Hg and F₂ molecules.", "Our list of phases has no other structure of this formula, so none was compared."], "structure": {"cell": {"a": 10.554, "c": 9.379}, "sites": [["Ag", "3a", 0, 0, 0], ["Hg", "18f", 0.0504, 0.2574, 0.653], ["F", "18f", 0.0391, 0.2169, 0.3949], ["F", "18f", 0.0405, 0.225, 0.8948]], "relaxed_in": "r²SCAN", "before_relaxation": {"source": "a calculated one from the Alexandria database", "space_group": "R-3", "cell": {"a": 10.736, "c": 9.609}, "sites": [["Ag", "3a", 0, 0, 0], ["Hg", "18f", 0.0486, 0.2568, 0.6527], ["F", "18f", 0.0364, 0.2161, 0.395], ["F", "18f", 0.0363, 0.2212, 0.8915]]}}, "values": {"formation_energy_eV_per_atom": -1.491, "energy_above_hull_meV_per_atom": 49, "cohesive_energy_eV_per_atom": 2.34, "band_gap_eV": 0.0, "states_at_fermi_level_per_eV_per_atom": 0.07, "unenhanced_sommerfeld_coefficient_mJ_per_K2_per_mol_of_atoms": 0.17, "density_g_per_cm3": 8.48, "volume_Å3_per_atom": 15.87, "magnetic_order": "none", "formation_energy_with_spin_orbit_eV_per_atom": -1.47, "band_gap_with_spin_orbit_eV": 0.0, "states_at_fermi_level_with_spin_orbit_per_eV_per_atom": 0.07, "dimensions_of_bonding": 3, "is_polar": false, "nearest_neighbours_Å": {"Hg–F": 2.29, "Ag–F": 2.4}, "neighbours": {"Ag": "6 F at 2.40 Å", "Hg": "7 F at 2.29 to 2.57 Å", "F1": "4 Hg at 2.34 to 2.49 Å", "F2": "3 Hg (1 at 2.29, 1 at 2.30 and 1 at 2.57 Å) and 1 Ag at 2.40 Å"}, "shortest_distances_of_other_pairs_Å": {"Hg–Hg": 3.72, "Ag–Hg": 3.83}, "lowest_mixture_of_other_formulas": [{"formula": "HgF2", "space_group": "Fm-3m", "share_of_atoms": 0.821, "formation_energy_eV_per_atom": -1.614, "structure_is_from": "the Materials Project"}, {"formula": "Ag5F4", "space_group": "C2/m", "share_of_atoms": 0.095, "formation_energy_eV_per_atom": -1.064, "structure_is_from": "our own calculations"}, {"formula": "HgF", "space_group": "I4/mmm", "share_of_atoms": 0.084, "formation_energy_eV_per_atom": -1.358, "structure_is_from": "the Materials Project"}], "energy_above_that_mixture_meV_per_atom": 49}, "notes_on_the_results": {"notes": ["Through its 6 F, Ag shares edges with 6 Hg, and corners with 6 Hg. Through its 7 F, Hg shares edges with 1 Ag and 8 Hg, and corners with 1 Ag and 2 Hg.", "The relaxed crystal is itself among the listed phases, one from Alexandria.", "No lower state came from starting with parallel spins."]}, "run_times": {"relaxation_and_ground_state": ["The learned potential PET-MAD, first guess at the structure, which DFT may not use (19 atoms): 13 s on 4 vCPUs (Intel Xeon).", "Our DFT code, r²SCAN single point, 5 runs (19 atoms): from 6 s (81 k-points, light settings) to 39 s (325 k-points) on 4 vCPUs, summing to 90 s.", "Our DFT code, r²SCAN relaxation (19 atoms, 144 k-points, 7 steps): 4 s on one H100 GPU.", "Our DFT code, r²SCAN single point with band energies (19 atoms, 160 k-points, bands at 138 k-points): 40 s on 4 vCPUs (Intel Xeon 6975P-C).", "Our DFT code, r²SCAN single point with density of states (19 atoms, 81 k-points, 648-point k-mesh for the density of states): 3 s on one H100 GPU.", "Our DFT code, r²SCAN+SOC single point with density of states (19 atoms, 81 k-points, 648-point k-mesh for the density of states): 4 s on one H100 GPU.", "Together these used 9.5 vCPU-minutes and 11 s of an H100."]}}